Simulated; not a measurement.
{"formula": "Ba3ZnB5O10(PO4)", "space_group": "Pmn2_1", "property": "piezoelectric response", "method": {"name": "r²SCAN, from the Berry phases and stresses of strained cells, the Born charges and the vibrations at Γ, at 0 K", "program": "dft", "known_error": "In our tests of r²SCAN on three crystals like wurtzite, d₃₃ was 2 to 20% from the measured one, and a soft crystal's coefficients, or those whose electrons' and atoms' parts largely cancel, can be much further off."}, "notes": ["The coefficients are the independent ones of one domain, in Voigt's notation, with x along a and y in the plane of a and b. e is for a held strain, and d for a free crystal. Both change sign in the inverted crystal.", "The remaining notes are on the crystal's structure and ground state.", "The gap in r²SCAN is typically 20 to 30% too narrow, by our tests."], "structure": {"cell": {"a": 10.372, "b": 7.083, "c": 8.222}, "sites": [["Ba", "2a", 0, 0.0286, 0], ["Ba", "4b", 0.2305, 0.4357, 0.2133], ["Zn", "2a", 0, 0.2406, 0.6081], ["B", "2a", 0, 0.5927, 0.4352], ["B", "4b", 0.1224, 0.8989, 0.4503], ["B", "4b", 0.2377, 0.0523, 0.7006], ["P", "2a", 0, 0.5663, 0.9362], ["O", "2a", 0, 0.3895, 0.0456], ["O", "2a", 0, 0.4025, 0.4178], ["O", "2a", 0, 0.5208, 0.7536], ["O", "2a", 0, 0.9708, 0.5102], ["O", "4b", 0.1157, 0.689, 0.4334], ["O", "4b", 0.1231, 0.6812, 0.9762], ["O", "4b", 0.1538, 0.1898, 0.7386], ["O", "4b", 0.1538, 0.9878, 0.2929], ["O", "4b", 0.2276, 0.9303, 0.5688]], "relaxed_in": "r²SCAN", "starting_structure": "a calculated one from the Materials Project"}, "values": {"largest_longitudinal_e_C_per_m2": 0.3, "largest_longitudinal_d_pC_per_N": 5.2, "largest_shear_d_pC_per_N": 10.1, "size_of_hydrostatic_d_pC_per_N": 0.2, "largest_longitudinal_g_mV_m_per_N": 63.7, "largest_thickness_coupling_k2_percent": 1.0, "largest_shear_thickness_coupling_k2_percent": 3.3, "largest_clamped_film_e31f_C_per_m2": 0.39, "largest_harvesting_figure_GPa": 2.0, "e_C_per_m2": {"e15": 0.19, "e24": -0.27, "e31": 0.36, "e32": -0.22, "e33": -0.03}, "d_pC_per_N": {"d15": 2.8, "d24": -10.1, "d31": 3.9, "d32": -2.4, "d33": -1.7}, "elastic_constants_GPa": {"C11": 152, "C12": 47.6, "C13": 70.6, "C22": 142, "C23": 41.7, "C33": 121, "C44": 27.0, "C55": 70.2, "C66": 44.1}}, "ground_state": {"method": "r²SCAN", "program": "dft", "energy_above_hull_meV_per_atom": 0, "magnetic_order": "none"}, "notes_on_the_results": {"notes": ["The longitudinal e is largest in size along (x, y, z) = (0.00, 0.81, 0.59), at −0.30 C/m². Of that, +0.10 comes from the electrons with the atoms held, and −0.40 from the atoms' shifts.", "A plate's most nearly longitudinal thickness vibration has a coupling k² of up to 1.0%, with the plate's normal along (x, y, z) = (0.00, 0.76, 0.65). Along it, the static permittivity with the cell held is 8.9, and the stiffness against stretching is 116 GPa. A shear thickness vibration's k² is up to 3.3%, with the normal along b. Its motion is along (x, y, z) = (0.00, 0.00, 1.00), with an e of 0.27 C/m² in size and a stiffness at zero field of 27.0 GPa. The static permittivity along that normal is 9.1.", "In a film that its substrate holds in the plane, the transverse coefficient e₃₁,f, which is the charge on its faces for a stretch in the plane, is up to 0.39 C/m² in size, with the film's normal along (x, y, z) = (0.00, 0.54, 0.84). With that normal, e₃₁,f is +0.39 C/m² for a stretch along (x, y, z) = (1.00, 0.00, 0.00), against +0.14 for one across that. Of the +0.39, −0.26 comes from the electrons with the atoms held, and +0.65 from the atoms' shifts. The harvesting figure e₃₁,f²/ε is up to 2.0 GPa, with the normal along (x, y, z) = (0.00, 0.47, 0.88), where the film's relative permittivity is 8.7.", "In size, the largest longitudinal d is 5.2 pC/N, along (x, y, z) = (0.00, 0.78, 0.62). The largest voltage coefficient g of a plate with electrodes on its faces, which is d over the free crystal's permittivity, both along its normal, is 63.7 mV m/N, along (x, y, z) = (0.00, 0.77, 0.63). The largest shear coefficient of any cut is 10.1 pC/N in size, with the field along b, and the shear in a plane that contains the field. The hydrostatic coefficient, which is the polarisation that an equal pressure on all sides gives, is 0.2 pC/N in size. For a field along the polar axis, in whichever sense gives the larger result, the least of the three principal strain coefficients is −2.4 pC/N."]}, "run_times": {"this_property": ["r²SCAN DFPT Γ-point phonons, permittivity and Born charges with their ground state (48 atoms, 24 k-points, further k-points of its own for the field's response): 4.1 min on 16 vCPUs (AMD EPYC).", "r²SCAN single point with Berry-phase polarisation, 7 runs (48 atoms, 36 k-points): 18 to 22 s each on 16 vCPUs (AMD EPYC), summing to 2.3 min.", "Together these used 1.7 vCPU-hours."]}}